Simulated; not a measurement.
{"formula": "Sr2Pd4AuAs3", "space_group": "P-4m2", "property": "Bader charges", "method": {"name": "r²SCAN, with Bader's analysis of the density", "program": "our DFT code", "known_error": "In our tests on over 100 crystals, our DFT code's and VASP's mean charges of an element differed by 0.01 e in the median, and by about 0.3 e at most, in perchlorates, where our DFT code's match a calculation with all the electrons."}, "notes": ["Sites are numbered by element in the order of the structure's list, and are given only where an element's atoms differ by 0.05 e or more.", "A Bader charge is not an oxidation state: in a salt it's usually smaller, and in an alloy it also counts how the atoms share the space.", "Our own script averages the atoms' charges, and gives any maximum of the density on a bond between two like atoms of a non-metal or metalloid to those atoms.", "Electrons between the atoms, as in an electride, count as an atom's unless the density has a maximum there.", "The values leave out spin–orbit coupling."], "structure": {"cell": {"a": 4.478, "c": 10.116}, "sites": [["Sr", "2g", 0, 0.5, 0.253], ["Pd", "1a", 0, 0, 0], ["Pd", "1b", 0.5, 0.5, 0], ["Pd", "2g", 0, 0.5, 0.6371], ["Au", "1c", 0.5, 0.5, 0.5], ["As", "1d", 0, 0, 0.5], ["As", "2g", 0, 0.5, 0.8775]], "relaxed_in": "r²SCAN", "starting_structure": "a calculated one from the Alexandria database"}, "values": {"mean_charges_e": {"Sr": 1.45, "Pd": -0.35, "Au": -0.46, "As": -0.35}, "charges_of_unlike_sites_e": {"Pd1": -0.31, "Pd2": -0.32, "Pd3": -0.38}, "mean_basin_volumes_Å3": {"Sr": 18.3, "Pd": 20.1, "Au": 22.4, "As": 21.1}}, "ground_state": {"method": "r²SCAN", "program": "our DFT code", "energy_above_hull_meV_per_atom": 68, "magnetic_order": "none"}, "run_times": {"this_property": ["Our DFT code, r²SCAN single point with Bader charges (10 atoms, 432 k-points): 43 s on 4 vCPUs (AMD EPYC)."]}}